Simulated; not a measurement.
{"fragment": "CH3N(CH3)CHCH", "formula": "C4H8N", "face": "NiAl(100)", "about": "Part of a network of reactions for the thermal atomic layer deposition of NiAl on itself. The slab was cut from the crystal at rev-vdW-DF2's lattice (a = 2.881 Å), and is 8.6 Å thick, with its lowest 57% of atoms held and Al outermost. In rev-vdW-DF2 its surface energy is 26% above that of the lowest face that was tried, (110), at chemical potentials midway between those of the film's equilibria with its two neighbouring solids. In rev-vdW-DF2's tests of this slab with Cl, CO and an adatom, a finer k-mesh than the energies' moved an energy of adsorption by up to 0.02 eV (1.4%), a wider cell (where the site was the same) by 0.007 eV (0.4%), and more held layers by 0.03 eV (1.9%), where the percentages are of those energies' mean size.", "method": "Plane-wave PAW DFT. rev-vdW-DF2 made the structures and vibrations, from starts that learned potentials proposed, and r²SCAN+rVV10, optB88-vdW and RPBE are single points on those structures. optB88-vdW is close kin to rev-vdW-DF2, so their agreement shows little, and RPBE has no dispersion, so it binds large fragments too weakly. A star marks what is adsorbed. Each fragment is alone in its cell on a clean face, where a film that grows is crowded and rough. Energies are electronic, with no zero-point energy unless they say so. The slab is Al48Ni36, with its lowest 48 atoms held, in a cell of 1.00 nm² by 25 Å, with a dipole correction. Its k-mesh is 2×2 shifted for structures and 3×3 shifted for energies, which are extrapolated from a Gaussian smearing of 0.2 eV. Each energy had a search for lower electronic states. rev-vdW-DF2's also tested for a magnet, and the other methods have spin only where it found one. Free molecules and solids were relaxed in rev-vdW-DF2 too, in cells and meshes of their own, and each method has one cutoff for them and the slab. Atoms count as bonded within 1.22 times the sum of their covalent radii plus 0.1 Å, and hollows of different stacking aren't told apart. Wavenumbers are with the slab held still, so by the reduced mass the stretch of a bond to one of its atoms is too low, by up to about half where that atom is much the lighter.", "search": "The learned potential PET-MAD relaxed 112 starts, which were made by docking it at random sites. It then tried 96 changes to the lowest. Another learned potential relaxed 144 more starts. DFT relaxed 2 of the proposed structures.", "known_errors": ["Against 9 binding energies of H, O and small molecules on Ru, Rh and Ir, derived from measurements, the mean absolute error was 0.33 eV (29% of the mean size) in rev-vdW-DF2, 0.49 (43%) in r²SCAN+rVV10, 0.33 (29%) in optB88-vdW and 0.29 (25%) in RPBE. In rev-vdW-DF2, all of them were too strong. RPBE's error is mostly that of NH₃ and two alkanes, which it binds too weakly or not at all. In rev-vdW-DF2, 7 differences between them of over 0.2 eV (0.61 on average) were 25% off, and 100% had the right sign. So rev-vdW-DF2 missed our pass mark (0.2 eV and 25%, with differences under 50% off and 85% right in sign). Trends between faces are barely tested. No measured case had a halogen, a precursor or a large ligand, or was on Mo or a compound.", "A random 75 early fragments were searched again, about three times as hard and from another seed. In rev-vdW-DF2 that found a state over 0.1 eV lower (3% of a mean formation energy) in 6 of them, by at most 0.8 eV. The larger ones among them had had about 50 to 65 starts on PET-MAD, where later ones have 112."], "first_starts_that_became_something_else_on_PET-MAD": {"CH3N(CH3)CCH* + H*": 4}, "formation_energy_eV": {"reaction": "4 CH4(g) + NH3(g) → CH3N(CH3)CHCH* + 5.5 H2(g)", "rev-vdW-DF2": 2.23, "r²SCAN+rVV10": 2.63, "optB88-vdW": 2.1, "RPBE": 4.04, "range": "1.94 eV, 71% of their mean size (0.53 eV without RPBE)", "signs": "agree"}, "in_rev-vdW-DF2": {"bonded": "C to 2 Al; C to 1 Al; N to 1 Al", "bonds_to_the_slab_Å": {"C1–Al(s)": [2.01, 2.05], "C3–Al(s)": [2.12], "N5–Al(s)": [2.06]}, "own_bonds_Å": {"C1–C3": 1.53, "C3–N5": 1.55, "N5–C6": 1.49, "N5–C10": 1.48}, "bader_charge_e": -2.17, "bader_charges_e": {"C1": -1.28, "C3": -0.36, "N5": -1.13, "C6": 0.28, "C10": 0.28}, "work_function_eV": {"clean": 4.22, "with_it": 3.51}, "largest_move_of_a_slab_atom_Å": 0.22, "poses_and_their_eV_above_it_on_the_structures_mesh": [["C to 2 Al; C to 1 Al; N to 1 Al", 0.0], ["C to 1 Al; N to 1 Al", 0.8]], "structure_Å": "C1 0.00 0.00 1.48; H2 -0.51 0.40 2.37; C3 1.08 -1.02 1.80; H4 0.85 -1.57 2.73; N5 2.47 -0.37 2.04; C6 2.40 0.84 2.90; H7 3.41 1.27 3.00; H8 2.01 0.57 3.89; H9 1.74 1.59 2.45; C10 3.34 -1.33 2.74; H11 3.35 -2.29 2.20; H12 4.37 -0.94 2.80; H13 2.95 -1.50 3.76; Al(s) 0.39 1.42 0.05; Al(s) -1.18 -0.75 0.04; Al(s) 1.24 -2.30 0.11; Al(s) 2.90 -0.04 0.05"}, "run_times": ["a search for a fragment's poses with the learned potential PET-MAD (97 atoms): 563 s on 16 vCPUs (AMD EPYC).", "relaxations with a learned potential, and not DFT (97 atoms): 25 s on one shared H100.", "rev-vdW-DF2 relaxation of a slab, 3 runs (84 to 97 atoms): 53 to 83 s each on 16 vCPUs (AMD EPYC, Intel Xeon).", "rev-vdW-DF2 single point on a slab, with a search for lower electronic states, 3 runs (84 to 97 atoms): 25 to 516 s each on 16 vCPUs (AMD EPYC, Intel Xeon).", "r²SCAN+rVV10 single point on a slab, with a search for lower electronic states, 2 runs (84 to 97 atoms): 214 to 239 s each on 16 vCPUs (Intel Xeon).", "optB88-vdW single point on a slab, with a search for lower electronic states, 2 runs (84 to 97 atoms): 32 to 37 s each on 16 vCPUs (AMD EPYC).", "RPBE single point on a slab, with a search for lower electronic states, 2 runs (84 to 97 atoms): 58 to 85 s each on 16 vCPUs (Intel Xeon).", "rev-vdW-DF2 force constants of an adsorbate by finite differences in the DFT code, 3 runs (97 atoms): 335 to 991 s each on 16 vCPUs (Intel Xeon)."]}